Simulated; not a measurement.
{"material": "amorphous SiO₂/largely crystalline HfO₂ with an oxide layer of 75% Nb and 25% Mo", "family": "dipole layers between amorphous silica and largely crystalline hafnia", "design": {"dopant": "Mo", "codopant": "Nb", "share": 75}, "added_cations_1e14_per_cm2": {"Mo": 1.81, "Nb": 5.44}, "method": "Learned potentials made this structure. NEP89 quenched the two films, and PET-MAD relaxed them, and then, with every mass set to 25 u, melted the middle of the stack at 5000 K, held it at 3200 K for 4.5 ps, cooled it to 1400 K in 9 ps and then to 100 K, and relaxed it. r²SCAN at 500 eV (PAW, Γ point, dipole correction) then relaxed it for up to 12 steps, towards 0.12 eV/Å. Atoms tagged 0 stayed where the potentials put them, and those tagged 2 moved as one body. The undoped stacks' and crystalline oxides' values were calculated beforehand in the DFT code, with the same PAW files. A threshold shift is the vacuum step of a blank, which is the same stack with a layer of HfO₂, less this stack's.", "check_against_measurements": "This method missed its check: for six elements, differences between mean shifts were 0.32 V off, where 0.25 was allowed and predicting no change gives 0.44. That supports a large change's direction, and not its size. The other quantities are unchecked. No measured shift was compared for Mo. No measured shift was compared for Nb.", "limits": "There is no silicon channel, gate metal or fixed charge, and the layer was put at the interface by hand. The potentials have no explicit long-range electrostatics. PET-MAD's energies favour large dipoles more than r²SCAN's do, so it probably exaggerates differences between layers. The slab's free faces can set its gap. The melt's height is fixed by an assumed volume for each oxide, which the added thickness mostly repeats.", "note": "This is one small glass. Its step scatters from glass to glass by 0.6 to 1.2 V, depending on the layer, so only the mean of many is a prediction. A state's shares are as the DFT code divides it among the atoms, and another division would give other shares.", "zero_of_the_shifts": "The blank only adds HfO₂ to HfO₂, which should shift nothing, yet its vacuum step lies 0.26 ± 0.05 V from that of the stack with no layer, for an unknown cause. So the zero of these shifts is unsure by about that much, and those from the blank were mostly more negative than the measured ones. This layer's mean shift is negative from the blank and positive from the stack with no layer, so the calculation doesn't show which way it moves a threshold.", "threshold_shift_of_all_cells_V": {"mean": -0.178, "standard_error": 0.065, "cells": 124, "mean_from_the_stack_with_no_layer": 0.084}, "r2SCAN": {"vacuum_step_hafnia_less_silica_eV": 0.181, "slab_gap_eV": 2.304, "highest_filled_state_shares": {"Si": 0.0, "O": 0.96, "Hf": 0.04, "Nb": 0.0, "Mo": 0.0}, "lowest_empty_state_shares": {"Si": 0.01, "O": 0.38, "Hf": 0.02, "Nb": 0.2, "Mo": 0.4}, "threshold_shift_V": -0.578, "largest_force_left_eV_per_angstrom": 0.067, "dopants": {"Mo": {"effective_coordination_number": 3.9, "oxygen_bond_angstrom": 1.784, "share_of_its_oxygens_on_Si": 0.0, "share_of_its_oxygens_on_Hf": 0.56}, "Nb": {"effective_coordination_number": 4.69, "oxygen_bond_angstrom": 1.924, "share_of_its_oxygens_on_Si": 0.33, "share_of_its_oxygens_on_Hf": 0.56}}, "Si_O_Si_bridges": 42, "oxygens_on_one_Si": 12, "O_O_bonds": 0}, "structure_from_the_learned_potentials": {"cell_angstrom": [10.5, 10.5, 31.0], "elements": "Si O O Si Si Si Si O O Si Si O Si O O O O O O Si O O Si O O O O Si O Si O Si O O O O O O Si O O O Si O Si O Si Si O Si O Si Si O O Si O O O O O O O Si O Si O O O O O O O O O O Hf O O O O O O Hf Hf O Hf Hf Hf Hf O Hf O O Hf Hf Hf O O O O O O Hf Hf O O O O O O O Hf O O Hf O O O O O Hf O Hf O O O O O O O Hf O Hf O Hf Hf O O O Hf O Hf Hf Nb O O Nb Mo O O O O O O O Mo O O O O Nb Nb O O Nb O O Nb O O O O", "tags": "11100111110010101000110110011010100010101011100001110010100110110111010111121121121111111211121121112122112111212211122121112212122112112111221111111111111111111111111111111", "positions_angstrom": [[0.02, 1.131, 12.722], [4.709, 4.771, 10.721], [3.104, 8.104, 11.65], [3.596, 3.694, 6.662], [5.059, 10.08, 8.482], [5.307, 5.281, 12.178], [0.471, 5.009, 13.074], [9.835, 10.226, 12.322], [7.92, 9.911, 14.641], [1.704, 7.3, 11.532], [6.963, 6.134, 8.249], [6.933, 4.547, 8.54], [9.731, 9.271, 11.009], [4.485, 0.013, 5.272], [6.171, 4.054, 12.877], [4.47, 0.942, 7.786], [1.274, 1.385, 11.696], [0.477, 1.61, 7.929], [4.698, 9.013, 7.334], [1.615, 8.083, 7.121], [10.206, 8.458, 15.062], [10.16, 5.777, 9.387], [4.222, 6.594, 6.615], [0.195, 4.463, 11.566], [7.844, 3.399, 10.879], [10.227, 4.294, 7.271], [6.672, 10.283, 8.649], [4.164, 9.25, 11.198], [1.198, 5.652, 15.828], [5.058, 1.201, 6.269], [9.73, 4.922, 14.078], [3.952, 9.093, 5.87], [9.866, 10.267, 9.72], [4.401, 7.62, 5.334], [2.312, 8.982, 5.912], [0.42, 6.954, 7.049], [2.71, 5.688, 18.378], [8.428, 6.353, 7.547], [4.363, 3.451, 9.802], [5.656, 6.439, 7.357], [8.837, 6.692, 16.385], [4.059, 3.789, 8.21], [2.892, 1.526, 11.896], [3.365, 2.558, 10.746], [7.156, 3.212, 9.416], [4.502, 2.638, 5.818], [7.608, 0.792, 7.75], [0.862, 3.185, 7.746], [8.03, 2.126, 8.621], [6.867, 7.717, 10.99], [1.18, 6.56, 12.929], [0.828, 4.959, 10.154], [9.959, 5.845, 7.788], [2.048, 3.235, 6.646], [0.506, 8.257, 11.024], [10.395, 0.1, 8.183], [6.839, 7.159, 9.48], [1.39, 3.783, 9.173], [3.802, 5.15, 6.014], [4.063, 9.626, 9.638], [3.719, 0.134, 11.883], [8.996, 0.065, 7.321], [1.794, 4.276, 13.689], [4.087, 5.548, 17.498], [0.916, 9.347, 7.922], [2.238, 1.147, 14.627], [5.716, 2.556, 9.74], [5.727, 8.833, 11.311], [6.688, 1.162, 6.434], [1.967, 6.065, 10.5], [2.917, 7.122, 7.53], [6.415, 6.433, 11.883], [1.493, 1.073, 21.538], [9.939, 9.779, 20.788], [6.286, 1.656, 20.725], [6.841, 0.372, 25.728], [4.542, 8.61, 15.791], [6.598, 1.119, 12.467], [8.771, 6.148, 24.088], [1.436, 3.862, 21.014], [2.061, 0.812, 18.435], [10.035, 4.108, 23.347], [2.861, 7.574, 15.068], [0.435, 9.754, 18.891], [8.228, 4.728, 19.998], [3.828, 2.43, 18.902], [3.012, 0.99, 20.22], [5.203, 3.548, 19.847], [0.181, 2.505, 22.215], [5.369, 5.948, 24.598], [3.439, 9.457, 17.219], [5.732, 2.366, 22.741], [4.738, 8.094, 19.982], [3.682, 9.539, 24.556], [3.003, 7.853, 18.908], [10.419, 6.018, 22.798], [7.708, 7.726, 23.382], [4.025, 2.563, 21.493], [6.567, 8.163, 16.047], [3.954, 10.435, 21.778], [6.754, 4.949, 25.572], [7.772, 4.257, 16.347], [0.474, 7.649, 23.852], [5.601, 9.99, 24.538], [5.693, 9.997, 20.806], [7.396, 6.54, 19.938], [7.515, 2.814, 23.638], [6.449, 6.171, 22.906], [6.729, 8.445, 21.685], [4.015, 7.38, 22.516], [2.093, 2.611, 23.473], [1.491, 6.787, 20.078], [2.846, 0.683, 23.301], [6.167, 8.018, 24.708], [9.912, 5.388, 20.896], [8.42, 8.316, 20.152], [4.096, 5.062, 20.851], [6.487, 0.404, 22.921], [4.727, 4.235, 23.575], [4.378, 7.143, 17.292], [3.615, 6.679, 25.1], [3.011, 4.191, 22.507], [2.149, 9.379, 19.926], [9.855, 4.953, 16.152], [8.65, 9.405, 23.999], [9.994, 0.94, 23.443], [4.66, 0.125, 19.171], [9.006, 2.535, 25.677], [10.033, 1.186, 18.735], [1.942, 5.774, 23.066], [4.562, 1.425, 24.124], [8.094, 1.496, 19.528], [7.782, 1.282, 17.383], [8.283, 1.064, 24.559], [1.325, 8.123, 17.604], [10.283, 9.448, 22.792], [8.408, 4.191, 24.773], [1.344, 3.434, 18.323], [9.274, 7.678, 21.966], [5.273, 0.199, 15.861], [2.565, 7.807, 23.856], [1.56, 9.738, 23.604], [3.994, 0.977, 17.413], [5.352, 6.611, 21.254], [6.321, 0.109, 14.202], [3.866, 4.918, 15.998], [9.443, 8.495, 18.544], [0.728, 2.007, 17.406], [8.218, 7.968, 15.302], [7.284, 3.254, 18.825], [9.326, 2.237, 12.793], [10.085, 2.92, 16.275], [2.444, 1.836, 16.1], [4.15, 5.703, 13.237], [7.106, 2.142, 14.722], [9.863, 5.039, 18.429], [7.071, 2.652, 16.503], [0.511, 10.415, 16.723], [7.43, 10.05, 19.7], [9.143, 2.679, 20.828], [5.35, 2.589, 16.829], [1.266, 8.918, 15.894], [7.494, 2.716, 12.621], [6.625, 4.26, 21.16], [5.285, 9.155, 13.87], [2.744, 5.648, 14.673], [8.334, 8.426, 11.156], [7.951, 7.207, 13.846], [0.988, 5.092, 19.531], [2.56, 10.056, 14.796], [3.137, 1.89, 13.488], [5.242, 4.883, 18.357], [0.673, 1.176, 14.198]]}, "structure_after_r2SCAN": {"cell_angstrom": [10.5, 10.5, 31.0], "elements": "Si O O Si Si Si Si O O Si Si O Si O O O O O O Si O O Si O O O O Si O Si O Si O O O O O O Si O O O Si O Si O Si Si O Si O Si Si O O Si O O O O O O O Si O Si O O O O O O O O O O Hf O O O O O O Hf Hf O Hf Hf Hf Hf O Hf O O Hf Hf Hf O O O O O O Hf Hf O O O O O O O Hf O O Hf O O O O O Hf O Hf O O O O O O O Hf O Hf O Hf Hf O O O Hf O Hf Hf Nb O O Nb Mo O O O O O O O Mo O O O O Nb Nb O O Nb O O Nb O O O O", "tags": "11100111110010101000110110011010100010101011100001110010100110110111010111121121121111111211121121112122112111212211122121112212122112112111221111111111111111111111111111111", "positions_angstrom": [[0.277, 1.146, 12.713], [4.878, 4.845, 10.692], [3.212, 8.21, 11.67], [3.596, 3.694, 6.662], [5.059, 10.08, 8.482], [5.542, 5.334, 12.135], [0.767, 5.131, 13.102], [10.036, 10.253, 12.339], [8.42, 10.136, 14.636], [1.841, 7.382, 11.468], [6.963, 6.134, 8.249], [6.933, 4.547, 8.54], [9.861, 9.327, 11.013], [4.485, 0.013, 5.272], [6.379, 4.105, 12.838], [4.47, 0.942, 7.786], [1.511, 1.305, 11.657], [0.477, 1.61, 7.929], [4.698, 9.013, 7.334], [1.615, 8.083, 7.121], [10.65, 8.666, 15.09], [10.204, 5.787, 9.389], [4.222, 6.594, 6.615], [0.431, 4.554, 11.614], [8.027, 3.493, 10.816], [10.227, 4.294, 7.271], [6.672, 10.283, 8.649], [4.304, 9.309, 11.198], [1.575, 5.946, 15.815], [5.058, 1.201, 6.269], [10.056, 5.043, 14.137], [3.952, 9.093, 5.87], [9.919, 10.332, 9.733], [4.401, 7.62, 5.334], [2.312, 8.982, 5.912], [0.42, 6.954, 7.049], [3.282, 5.912, 18.376], [8.428, 6.353, 7.547], [4.469, 3.523, 9.787], [5.656, 6.439, 7.357], [9.254, 6.919, 16.42], [4.059, 3.789, 8.21], [3.104, 1.586, 11.846], [3.446, 2.661, 10.703], [7.226, 3.239, 9.432], [4.502, 2.638, 5.818], [7.608, 0.792, 7.75], [0.862, 3.185, 7.746], [8.03, 2.126, 8.621], [7.014, 7.76, 10.957], [1.402, 6.685, 12.896], [0.921, 5.015, 10.139], [9.959, 5.845, 7.788], [2.048, 3.235, 6.646], [0.628, 8.312, 10.952], [10.395, 0.1, 8.183], [6.899, 7.191, 9.454], [1.39, 3.783, 9.173], [3.802, 5.15, 6.014], [4.08, 9.627, 9.641], [4.014, 0.244, 11.861], [8.996, 0.065, 7.321], [2.114, 4.461, 13.731], [4.612, 5.774, 17.438], [0.916, 9.347, 7.922], [2.558, 1.292, 14.575], [5.792, 2.587, 9.774], [5.841, 8.836, 11.263], [6.688, 1.162, 6.434], [2.064, 6.153, 10.409], [2.917, 7.122, 7.53], [6.678, 6.468, 11.874], [2.154, 1.412, 21.492], [10.577, 10.103, 20.744], [6.9, 1.931, 20.634], [7.536, 0.718, 25.677], [5.018, 8.828, 15.746], [6.974, 1.258, 12.431], [9.465, 6.494, 24.037], [2.102, 4.188, 20.948], [2.634, 1.12, 18.415], [10.73, 4.454, 23.295], [3.324, 7.767, 15.049], [1.059, 10.033, 18.883], [8.86, 4.994, 19.988], [4.429, 2.732, 18.834], [3.653, 1.328, 20.176], [5.83, 3.849, 19.769], [0.843, 2.843, 22.179], [6.063, 6.295, 24.546], [3.971, 9.71, 17.184], [6.44, 2.702, 22.658], [5.401, 8.392, 19.908], [4.376, 9.886, 24.505], [3.616, 8.118, 18.908], [11.112, 6.365, 22.756], [8.402, 8.073, 23.33], [4.683, 2.896, 21.435], [7.045, 8.427, 16.032], [4.625, 10.779, 21.705], [7.448, 5.296, 25.52], [8.199, 4.514, 16.277], [1.168, 7.995, 23.801], [6.296, 10.337, 24.486], [6.306, 10.262, 20.691], [8.024, 6.816, 19.948], [8.209, 3.161, 23.587], [7.16, 6.5, 22.849], [7.394, 8.775, 21.634], [4.719, 7.715, 22.462], [2.787, 2.958, 23.421], [2.101, 7.075, 20.074], [3.54, 1.029, 23.249], [6.861, 8.365, 24.657], [10.531, 5.674, 20.872], [9.06, 8.612, 20.129], [4.779, 5.399, 20.785], [7.181, 0.75, 22.869], [5.421, 4.581, 23.523], [4.896, 7.37, 17.232], [4.309, 7.026, 25.048], [3.714, 4.536, 22.473], [2.8, 9.665, 19.885], [10.269, 5.182, 16.203], [9.344, 9.752, 23.948], [10.688, 1.286, 23.392], [5.26, 0.425, 19.064], [9.7, 2.882, 25.626], [10.603, 1.434, 18.679], [2.636, 6.12, 23.014], [5.256, 1.772, 24.073], [8.689, 1.785, 19.48], [8.294, 1.517, 17.366], [8.978, 1.41, 24.507], [1.924, 8.335, 17.62], [10.977, 9.791, 22.756], [9.102, 4.537, 24.722], [1.868, 3.722, 18.246], [9.967, 8.005, 21.92], [5.731, 0.433, 15.778], [3.259, 8.153, 23.804], [2.254, 10.084, 23.553], [4.507, 1.237, 17.35], [6.061, 6.918, 21.209], [6.803, 0.271, 14.173], [4.27, 5.136, 15.964], [10.078, 8.761, 18.523], [1.262, 2.274, 17.358], [8.694, 8.187, 15.298], [7.888, 3.549, 18.766], [9.646, 2.31, 12.688], [10.5, 3.138, 16.315], [2.865, 2.046, 16.0], [4.419, 5.844, 13.177], [7.604, 2.331, 14.671], [10.402, 5.297, 18.416], [7.599, 2.875, 16.46], [1.08, 10.622, 16.716], [8.064, 10.329, 19.633], [9.786, 2.964, 20.778], [5.876, 2.818, 16.739], [1.747, 9.08, 15.907], [7.822, 2.869, 12.61], [7.245, 4.495, 21.143], [5.783, 9.306, 13.827], [3.113, 5.846, 14.664], [8.46, 8.493, 11.128], [8.417, 7.401, 13.854], [1.589, 5.378, 19.5], [2.979, 10.231, 14.756], [3.367, 2.054, 13.391], [5.82, 5.125, 18.229], [0.973, 1.247, 14.177]]}, "run_times": ["melt and quench of 2 cells with the learned potential PET-MAD, 64 runs (173 atoms): 2,499 to 8,274 s each on 4 vCPUs (AMD EPYC, Intel Xeon).", "r²SCAN relaxation, 127 runs (173 atoms): 129 to 1,338 s each on 16 vCPUs (AMD EPYC, Intel Xeon).", "HSE06 single point, 4 runs (173 atoms): 445 to 1,099 s each on 16 vCPUs (AMD EPYC, Intel Xeon)."]}